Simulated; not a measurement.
{"formula": "LaCu2GaSn", "space_group": "P4/nmm", "property": "plasma frequency and Fermi velocity", "method": {"name": "r²SCAN", "program": "The DFT code and BoltzTraP2 26.3.1", "known_error": "In our tests on 28 metals, its plasma frequencies missed the measured ones by 13% in the median and were mostly too high, most of all in the magnets Fe and FeSn, at 1.7 and 2.6 times the measured."}, "notes": ["BoltzTraP2 interpolated the bands from 252 irreducible k-points. The sums over the Fermi surface are at 300 K, without spin–orbit coupling. The plasma frequency is Drude's, unscreened. All electrons are taken to have one mean free path λ, which isn't calculated. Correlations that make electrons heavier are left out."], "values": {"plasma_frequency_eV": 4.89, "rms_fermi_velocity_1e5_m_per_s": 6.74, "resistivity_times_mean_free_path_1e-16_ohm_m2": 14.7, "lowest_plasma_frequency_eV": 4.22, "highest_plasma_frequency_eV": 5.19, "resistivity_times_mean_free_path_along_best_axis_1e-16_ohm_m2": 12.8, "resistivity_times_mean_free_path_along_worst_axis_1e-16_ohm_m2": 20.7}, "structure": {"origin_choice": 2, "cell": {"a": 4.386, "c": 10.32}, "sites": [["La", "2c", 0.25, 0.25, 0.2575], ["Cu", "2a", 0.75, 0.25, 0], ["Cu", "2c", 0.25, 0.25, 0.614], ["Ga", "2b", 0.75, 0.25, 0.5], ["Sn", "2c", 0.25, 0.25, 0.8638]], "relaxed_in": "r²SCAN", "starting_structure": "a calculated one from the Open Quantum Materials Database"}, "ground_state": {"method": "r²SCAN", "program": "dft", "energy_above_hull_meV_per_atom": 0, "magnetic_order": "none"}, "notes_on_the_results": {"notes": ["The plasma frequency is 5.19 eV in the ab plane and 4.22 along c, with a root mean square of 4.89. On their own k-mesh, these sums have 0.40 states per eV and atom at the Fermi level.", "The resistivity times λ is 12.8 × 10⁻¹⁶ Ω m² in the ab plane and 20.7 along c, with a harmonic mean of 14.7."]}, "run_times": {"this_property": ["r²SCAN single point with band energies (10 atoms, 256 k-points, bands at 50 k-points): 19 s on 4 vCPUs (AMD EPYC).", "r²SCAN single point with band energies, 4 runs (10 atoms, 256 k-points): from 12 s (bands at 115 k-points) to 21 s (bands at 320 k-points) on 16 vCPUs (AMD EPYC), summing to 63 s.", "BoltzTraP2, band interpolation and Boltzmann transport, 3 runs (10 atoms, 5 bands): from 5 s (115 irreducible k-points) to 6 s (50 irreducible k-points) on 4 vCPUs (AMD EPYC), summing to 16 s.", "Together these used 19 vCPU-minutes."]}}